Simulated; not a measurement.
{"formula": "YGa2Ge", "space_group": "P4/mmm", "property": "electric field gradients and quadrupole couplings", "method": {"name": "r²SCAN", "program": "dft", "known_error": "In our tests on 74 crystals, 83 quadrupole couplings of various elements lay typically 10% from the measured ones, and within 25% four times in five, though small ones can be far off."}, "notes": ["The gradients are for atoms at rest. Vzz is the tensor's principal value of largest size. A coupling is the size of eQVzz/h, for the isotope's tabulated quadrupole moment Q (Stone, IAEA, INDC(NDS)-0833, 2021)."], "caution": "Some of these results are doubtful; see the notes after them.", "structure": {"cell": {"a": 4.198, "c": 4.411}, "sites": [["Y", "1a", 0, 0, 0], ["Ga", "2e", 0, 0.5, 0.5], ["Ge", "1c", 0.5, 0.5, 0]], "relaxed_in": "r²SCAN", "starting_structure": "a calculated one from the Alexandria database"}, "values": {"sites": {"Y": {"Vzz_1e21_V_per_m2": 1.34, "asymmetry": 0.0}, "Ga": {"Vzz_1e21_V_per_m2": 5.76, "asymmetry": 0.5, "Vzz_axis": "at right angles to c", "isotope": "69Ga", "quadrupole_coupling_size_MHz": 23.8, "highest_NQR_line_MHz": 12.4}, "Ge": {"Vzz_1e21_V_per_m2": 14.6, "asymmetry": 0.0, "isotope": "73Ge", "quadrupole_coupling_size_MHz": 69.0, "highest_NQR_line_MHz": 11.5}}}, "ground_state": {"method": "r²SCAN", "program": "dft", "energy_above_hull_meV_per_atom": 90, "magnetic_order": "none"}, "notes_on_the_results": {"notes": ["By Löwdin's projections, Ga's p orbital along the axis of Vzz holds 0.56 electrons, and the two across it 0.70 each on average. These counts move charge from anions to cations, so they compare only between sites with like neighbours, and to about 0.03 electron. In our tests an imbalance of under 0.2 electron followed the gradient poorly.", "At Y and Ge, a coarser mesh of k-points may change the gradient by up to a quarter, or by 0.04 × 10²¹ V/m² where it is small."]}, "run_times": {"this_property": ["r²SCAN single point with electric field gradients (4 atoms, 12,996 k-points): 13 s on 16 vCPUs (AMD EPYC).", "r²SCAN single point with electric field gradients (4 atoms, 5,096 k-points): 24 s on 4 vCPUs (AMD EPYC).", "r²SCAN single point (4 atoms, 2,662 k-points): 19 s on 4 vCPUs (AMD EPYC).", "Together these used 6.3 vCPU-minutes."]}}